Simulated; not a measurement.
{"formula": "Sr3CuPtO6", "space_group": "C2/c", "property": "surface energy and band edges", "of": {"face": "(0 0 1)", "termination": "half a plane of O, with half a plane of Pt at 0.48 Å, O at 0.71 Å, half a plane of O at 0.95 Å and Sr at 1.30 Å beneath it as cut"}, "method": {"name": "r²SCAN on a slab, with HSE06 for the band edges that are marked so", "program": "dft", "known_error": "Magnets with a gap are untested, and on ten faces of other crystals ionisation energies were on average 0.8 eV too low in r²SCAN and 0.4 eV off in HSE06, and up to 1.7 and 1.1 too low."}, "notes": ["Those differ slightly, which adds to the error of any difference between the runs, and can by itself fail a check.", "The slab was started in the crystal's magnetic order, and no other was tried at the face.", "The band edges are the crystal's own, and leave out the face's states in the gap.", "The moments are sizes, for each element's outermost atoms, however deep those lie. Each is within a sphere whose radius is about 0.4 of its atom's shortest bond, so a change in that bond at the face changes the value by that alone.", "The cut isn't flat, but goes round some atoms.", "The cut breaks 17.6 Sr–O (2.46 to 2.82 Å), 4.4 Cu–O (1.99 Å) and 4.4 Pt–O (2.03 Å) bonds per nm², for the two new faces together.", "The slab's atoms weren't shaken in DFT, so any distortion that orders the orbitals at the face may have been missed. In our tests with a U on six faces whose ions have a choice of orbitals, shaking lowered two surface energies, by 12 and 23%.", "The slab is bare and stoichiometric. A learned potential (PET-OMat) chose its cut and starting positions, from which r²SCAN relaxed it, with its middle held. A reconstruction may have been missed.", "The values leave out spin–orbit coupling.", "The remaining notes are on the crystal's structure and ground state.", "r²SCAN can choose the wrong magnetic order, or give one to a crystal that really has none."], "caution": "Some of these results are doubtful; see the notes after them.", "structure": {"cell": {"a": 9.344, "b": 9.744, "c": 6.687, "beta": 91.55}, "sites": [["Sr", "4e", 0, 0.1008, 0.25], ["Sr", "8f", 0.1855, 0.426, 0.3768], ["Cu", "4e", 0, 0.6943, 0.25], ["Pt", "4c", 0.25, 0.25, 0], ["O", "8f", 0.0557, 0.3382, 0.0358], ["O", "8f", 0.146, 0.072, 0.9288], ["O", "8f", 0.2091, 0.3134, 0.7151]], "relaxed_in": "r²SCAN", "starting_structure": "a measured one from the Crystallography Open Database", "slab": {"atoms": 132, "thickness_A": 20.1, "surface_cell": {"a": 6.75, "b": 13.5, "gamma": 92.4}}}, "values": {"surface_energy_J_per_m2": 1.46, "ionisation_energy_eV": 4.96, "electron_affinity_eV": 3.57, "ionisation_energy_hse06_eV": 5.92, "electron_affinity_hse06_eV": 2.62, "gap_at_face_eV": 0.42, "filled_surface_states_above_valence_top_eV": 0.25, "empty_surface_states_below_conduction_bottom_eV": 0.72, "tensile_surface_stress_averaged_over_directions_N_per_m": -0.4, "outer_atoms_move_out_from_slab_middle_A": {"O": -0.08}, "moment_within_spheres_of_topmost_atoms_μB": {"Cu": 0.47}, "their_moment_within_spheres_in_the_crystal_μB": {"Cu": 0.63}}, "ground_state": {"method": "r²SCAN", "program": "dft", "energy_above_hull_meV_per_atom": 0, "magnetic_order": "antiferromagnetic"}, "notes_on_the_results": {"notes": ["Relaxing moves O atoms by up to 2.1 Å, so the values are of a face that has rearranged, and may no longer end as it was cut.", "Another cut of this face gives 1.31 J/m², as the mean of its two sides.", "The remaining notes are on the crystal's structure and ground state.", "Without a U, the gap in r²SCAN of a compound with moments on an open d shell can be several times too narrow."]}, "run_times": {"this_property": ["The learned potential PET-OMat, first guess at the structure, which DFT may not use (44 atoms): 9 s on 4 vCPUs (Intel Xeon).", "The learned potential PET-OMat, screening and relaxations of candidate slabs, 4 runs: from 2.4 min (at most 96 atoms, 1 face) to 14 min (at most 200 atoms, 10 faces) on 16 vCPUs, summing to 22 min.", "r²SCAN relaxation in a fixed cell, 8 runs (spin-polarised, cell with vacuum): from 1.7 min (88 atoms, 6 k-points, 5 steps) to 7.6 min (132 atoms, 8 k-points, 7 steps) on 16 vCPUs (AMD EPYC), summing to 39 min.", "r²SCAN single point, 20 runs (spin-polarised): from 29 s (44 atoms, 3×3×3 k-mesh) to 13 min (132 atoms, 15 k-points, cell with vacuum) on 16 vCPUs (AMD EPYC), summing to 68 min.", "r²SCAN single point (132 atoms, 36 k-points, spin-polarised, cell with vacuum): 22 min on 32 vCPUs (Intel Xeon).", "r²SCAN single point with band energies, 4 runs (spin-polarised): from 18 s (44 atoms, 12 k-points, bands at 1 k-point) to 65 min (132 atoms, 15 k-points, bands at 17 k-points, cell with vacuum) on 16 vCPUs, summing to 80 min.", "HSE06 single point with band energies (44 atoms, 12 k-points, bands at 4 k-points, spin-polarised): 81 s on 32 vCPUs (AMD EPYC).", "HSE06 single point (88 atoms, 4 k-points, spin-polarised, cell with vacuum): 88 min on 32 vCPUs (AMD EPYC).", "HSE06 single point, 2 runs (88 atoms, spin-polarised, cell with vacuum): 10 min (4 k-points) and 21 min (6 k-points) on 16 vCPUs (AMD EPYC).", "HSE06 single point (88 atoms, 6 k-points, spin-polarised, cell with vacuum): 11 min on 32 vCPUs (AMD EPYC).", "r²SCAN single point (132 atoms, 15 k-points, spin-polarised, cell with vacuum): 14 min on 32 vCPUs (AMD EPYC).", "r²SCAN single point with band energies (132 atoms, 15 k-points, bands at 17 k-points, spin-polarised, cell with vacuum): 41 min on 32 vCPUs (AMD EPYC).", "Together these used 158 vCPU-hours.", "These runs were for 6 cuts of its faces together."]}}